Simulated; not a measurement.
{"material": "amorphous Ge₂₂As₂₀Se₂₉Te₂₉", "family": "selector and phase-change alloys", "design": {"base": "Ge", "second": "Se", "second_percent": 29, "third": "Te", "third_percent": 29, "fourth": "As", "fourth_percent": 20}, "nominal_atomic_percent": {"As": 20.0, "Ge": 22.0, "Se": 29.0, "Te": 29.0}, "method": "One cell of this glass, which learned potentials quenched from the melt and DFT then relaxed. One cell's values scatter about the glass's. The melts were cooled under a load, which was chosen to bring six trial glasses near their measured densities. So fast a quench leaves more disorder than a real glass has, and the composition may really crystallise or unmix. VASP then calculated the cells in r²SCAN+rVV10 at one k-point, without spin. A cell counts as relaxed if no force is over 0.15 eV/Å. A learned potential proposes how the ions follow a strain or a field, and directions in which it slides are pinned. That can leave one cell's modulus a fifth too high. The moduli are Voigt's averages, an upper bound. Neighbours are counted within 0.4 Å of the sum of their covalent radii but not across four-membered rings, and their means are over the atoms. The mean bond length averages each kind of bond's median. The formation energy is from the elements' crystals and molecules, whose runs had their own cutoff and k-meshes, with no correction. The electrons' responses are plain r²SCAN's. The spectrum is of independent electrons on a finer mesh, with the empty bands raised by HSE06's shift. Tauc's line is fitted where α is 100,000 to 400,000 per cm. The index is at 1550 nm, from that spectrum alone. The index leaves out the defects' absorption, below the Tauc gap or under 0.25 eV in r²SCAN. A nearly gapless cell's index can be a fifth from the others'.", "check_against_measurements": {"summary": "Against measurements on chalcogenide films and glasses, this method's mean error, and its root-mean-square error in a change, were: density 3% low and 4% (32 cases, and 1 with no value); Young's modulus 14% low and 20% (32 cases); index 7% high and 11% (18 cases); dielectric constant κ 4% high and 24% (8 cases, and 2 with no value); Tauc gap 22% low and 29% (27 cases). Over amorphous materials of all sorts, they were 1% high and 2% for 50 bond lengths, and 1% high and 13% for 53 coordination numbers. Between like materials the Tauc gap did no better than predicting no change. There were too few cases to judge dielectric constant κ. No formation energy or thermal conductivity was compared.", "properties": {"density": {"bar": "met", "least_change_taken_as_resolved": "10%"}, "Young's modulus": {"bar": "missed, with an error in a change of 20%, against a bar of 13% and 44% for predicting no change", "least_change_taken_as_resolved": "22%"}, "refractive index": {"bar": "missed, with an error in a change of 11%, against a bar of 3.5% and 22% for predicting no change", "least_change_taken_as_resolved": "13%"}, "mean bond length": {"bar": "missed, with an error in a change of 2.7% among films, against a bar of 2% and 22% for predicting no change", "least_change_taken_as_resolved": "4%"}, "mean coordination number": {"bar": "missed, with an error in a change of 13% (15% among films), against a bar of 10% and 69% for predicting no change", "least_change_taken_as_resolved": "17%"}}, "failed": {"Tauc gap, between like materials": "an error in a change of 29%, against a bar of 9% and 24% for predicting no change"}}, "atoms_in_the_cell": {"As": 20, "Ge": 22, "Se": 29, "Te": 29}, "density_g_per_cm3": 4.864, "youngs_modulus_gpa": 18.525, "mean_coordination": 2.62, "mean_bond_length_angstrom": 2.513, "formation_energy_ev_per_atom": -0.029, "refractive_index": 3.484, "tauc_gap_ev": 0.727, "bulk_modulus_gpa": 15.468, "shear_modulus_gpa": 7.123, "hse06_gap_between_levels_at_gamma_ev": 0.263, "failures": ["It gave no response to a field. Its gap in r²SCAN is under 0.25 eV, which is too narrow for a finite field."], "structure_from_the_learned_potential": {"cubic_cell_side_angstrom": 14.569, "positions_angstrom": {"As": [[13.255, 8.34, 4.829], [4.488, 7.042, 1.523], [5.007, 3.759, 4.661], [11.973, 0.532, 10.416], [3.259, 1.387, 12.384], [12.165, 9.187, 1.694], [3.681, 3.214, 0.638], [6.885, 6.314, 1.338], [2.259, 2.672, 7.096], [3.372, 1.895, 4.733], [12.264, 6.635, 12.431], [4.449, 3.414, 11.526], [8.626, 13.741, 10.247], [11.298, 8.014, 10.582], [4.727, 8.624, 12.448], [6.764, 4.595, 14.152], [1.203, 1.405, 10.995], [3.823, 13.539, 7.087], [7.677, 12.404, 2.989], [4.379, 4.881, 13.529]], "Ge": [[4.328, 12.491, 13.047], [1.683, 10.15, 14.129], [14.47, 1.831, 4.641], [13.094, 8.42, 14.057], [2.607, 11.812, 1.97], [11.845, 6.511, 3.897], [14.336, 2.107, 0.298], [8.812, 14.006, 13.984], [10.034, 12.52, 2.234], [8.584, 1.51, 11.065], [8.518, 7.792, 6.922], [9.582, 10.907, 5.226], [0.603, 8.649, 7.782], [0.834, 3.8, 11.357], [9.992, 5.218, 5.108], [14.401, 14.282, 7.727], [2.589, 8.797, 4.626], [13.169, 9.641, 10.815], [6.089, 10.746, 6.218], [11.793, 3.311, 2.461], [8.325, 7.527, 12.627], [3.526, 9.846, 10.504]], "Se": [[3.802, 10.175, 0.701], [13.15, 11.924, 10.103], [4.545, 14.293, 11.238], [6.687, 8.893, 7.82], [0.428, 11.491, 1.073], [9.455, 6.263, 8.555], [2.807, 8.314, 6.968], [8.105, 10.08, 3.517], [10.399, 0.012, 1.106], [2.136, 11.348, 12.079], [4.893, 11.745, 8.185], [9.578, 9.32, 11.61], [12.358, 1.351, 3.755], [9.988, 13.026, 12.126], [2.8, 4.649, 10.278], [0.714, 7.807, 3.535], [7.668, 1.391, 13.251], [13.423, 4.924, 3.072], [0.616, 14.287, 5.47], [1.637, 2.194, 3.055], [10.351, 14.312, 8.688], [10.479, 9.151, 6.551], [10.783, 2.429, 11.189], [0.257, 3.633, 6.15], [8.086, 6.673, 4.894], [7.49, 8.357, 0.148], [13.134, 10.553, 12.96], [10.638, 7.388, 2.057], [0.909, 7.908, 14.035]], "Te": [[7.313, 3.275, 9.696], [0.311, 10.94, 6.587], [5.995, 10.776, 11.649], [6.199, 2.808, 1.475], [9.322, 3.74, 3.087], [11.79, 2.886, 14.506], [0.803, 8.288, 10.349], [7.115, 12.233, 0.368], [3.869, 4.693, 6.825], [3.28, 14.183, 1.242], [0.91, 4.349, 13.874], [14.262, 0.357, 12.794], [13.405, 4.646, 9.987], [4.895, 7.759, 4.02], [2.02, 13.573, 9.024], [13.272, 1.996, 8.566], [10.394, 10.667, 0.456], [9.245, 3.959, 7.517], [4.95, 0.069, 3.407], [13.471, 6.903, 7.005], [6.226, 6.909, 11.166], [6.638, 1.722, 5.72], [12.568, 12.081, 7.642], [11.689, 12.07, 4.192], [3.014, 11.407, 4.482], [3.041, 5.044, 2.434], [5.393, 0.974, 8.069], [8.134, 12.573, 6.505], [9.973, 5.564, 13.093]]}}, "structure_relaxed_by_dft": {"cubic_cell_side_angstrom": 14.584, "positions_angstrom": {"As": [[13.329, 8.311, 4.871], [4.227, 7.013, 1.419], [5.788, 3.599, 5.016], [12.156, 0.855, 10.037], [3.089, 1.422, 12.437], [12.187, 9.183, 1.828], [3.494, 3.203, 0.602], [6.684, 6.299, 1.255], [2.701, 2.252, 6.3], [3.893, 2.299, 4.08], [12.239, 6.75, 12.441], [4.238, 3.43, 11.476], [8.859, 13.791, 10.345], [11.272, 8.174, 10.631], [4.866, 8.905, 12.446], [6.556, 4.658, 14.002], [1.024, 1.383, 11.056], [3.959, 13.571, 7.077], [7.676, 12.329, 3.05], [4.138, 4.9, 13.475]], "Ge": [[4.304, 12.603, 12.968], [1.678, 10.26, 14.176], [14.385, 1.703, 4.149], [13.047, 8.506, 14.142], [2.728, 11.866, 2.074], [11.796, 6.507, 4.017], [14.059, 2.327, 0.065], [9.034, 13.998, 14.077], [10.063, 12.434, 2.357], [8.797, 1.527, 11.188], [8.603, 7.685, 7.166], [9.593, 10.755, 5.397], [0.628, 8.444, 7.836], [0.617, 3.824, 11.293], [9.988, 5.175, 5.309], [14.412, 14.542, 7.303], [2.614, 8.771, 4.67], [13.187, 9.789, 10.91], [6.258, 10.62, 6.504], [11.607, 3.335, 2.664], [8.297, 7.639, 12.699], [3.341, 9.813, 10.556]], "Se": [[3.805, 10.215, 0.693], [13.24, 12.04, 10.124], [4.46, 14.429, 11.239], [6.777, 8.815, 8.114], [0.536, 11.695, 1.097], [9.544, 6.123, 8.742], [2.851, 8.109, 6.98], [8.051, 9.985, 3.71], [10.526, 14.51, 1.298], [2.065, 11.404, 12.066], [4.486, 11.46, 8.001], [9.541, 9.453, 11.719], [12.032, 1.544, 4.191], [10.294, 13.123, 12.212], [2.576, 4.604, 10.179], [0.755, 7.827, 3.522], [7.891, 1.382, 13.382], [13.327, 4.926, 3.018], [0.714, 14.275, 5.042], [0.675, 1.449, 1.931], [10.398, 14.474, 8.62], [10.546, 9.047, 6.744], [10.945, 2.589, 11.147], [0.784, 3.505, 5.376], [8.054, 6.67, 5.137], [7.392, 8.401, 0.213], [13.031, 10.671, 13.082], [10.611, 7.431, 2.168], [0.875, 8.023, 14.086]], "Te": [[7.284, 3.235, 9.929], [0.428, 10.839, 6.829], [5.991, 11.054, 11.443], [6.051, 2.883, 1.313], [9.155, 3.889, 3.137], [11.546, 2.858, 0.12], [0.767, 8.229, 10.449], [7.219, 12.273, 0.411], [4.185, 4.351, 6.921], [3.718, 14.164, 1.511], [0.722, 4.484, 13.817], [14.173, 0.359, 12.941], [13.247, 4.818, 9.935], [4.892, 7.837, 3.813], [1.956, 13.897, 8.761], [13.377, 2.442, 8.212], [10.4, 10.613, 0.552], [8.984, 3.849, 7.644], [5.247, 0.058, 3.81], [13.58, 6.682, 6.921], [6.178, 6.986, 11.261], [7.103, 1.465, 6.087], [12.656, 12.089, 7.635], [11.681, 11.923, 4.327], [3.055, 11.396, 4.582], [2.846, 4.999, 2.402], [5.639, 0.788, 8.325], [8.203, 12.463, 6.744], [9.937, 5.666, 13.1]]}}, "run_times": ["melt and quench on a learned NEP in LAMMPS, and an anneal on PET-MAD-S 1.6, 6 runs (100 atoms): 904 to 1,008 s each on 4 vCPUs (AMD EPYC).", "r²SCAN+rVV10 relaxation in VASP, 6 runs (100 atoms): 544 to 1,327 s each on 16 vCPUs (AMD EPYC, Intel Xeon).", "r²SCAN response to a field in VASP, 3 runs (100 atoms): 1,402 to 1,960 s each on 16 vCPUs (AMD EPYC, Intel Xeon).", "r²SCAN+rVV10 force constants in VASP, 3 runs (100 atoms): 400 to 593 s each on 16 vCPUs (AMD EPYC, Intel Xeon).", "r²SCAN+rVV10 elastic constants in VASP, 6 runs (100 atoms): 663 to 1,192 s each on 16 vCPUs (AMD EPYC, Intel Xeon).", "HSE06 levels in VASP, 4 runs (100 atoms): 160 to 277 s each on 16 vCPUs (AMD EPYC, Intel Xeon).", "r²SCAN optical spectrum in VASP, 4 runs (100 atoms): 349 to 991 s each on 16 vCPUs (AMD EPYC, Intel Xeon).", "r²SCAN response to a field in VASP, with no result: 87 s on 16 vCPUs (AMD EPYC)."]}